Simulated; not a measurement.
{"formula": "TiTaMoCo", "space_group": "F-43m", "property": "magnetocrystalline anisotropy and orbital moments", "method": {"name": "r²SCAN with spin–orbit coupling, in the projected form, by second variation, summed by tetrahedra", "program": "dft", "known_error": "On 20 ferromagnetic metals in our tests, given their measured structures and orders, it had the measured easy direction for 16 and the anisotropy constant within a factor of two for 10, but another order can reverse its sign. r²SCAN has no unique form for spins that can tilt. On 60 random magnets with small cells, in the DFT code but with smearing, older PAW data and coarser k-meshes, the spin–orbit part in its multicollinear form, which we trust less, differed from the projected form's by a median of 21%, and had the other sign for 6. In the projected form, second variation came within 10% of self-consistent runs for 56 of the 58 of those that had both."}, "notes": ["With so heavy an element, second variation can be a third off a self-consistent result.", "The anisotropy is for 0 K, and includes the dipolar energy. We haven't tested the orbital moments against measurements.", "The remaining notes are on the crystal's structure and ground state.", "r²SCAN puts the magnetic metals Cr, Fe and Co too low in energy beside many of their compounds, so one that has been made can seem unstable, most of all where that element is among its competing phases.", "r²SCAN can give a metal moments that are too large, or that the real one lacks, and can choose the wrong order."], "values": {"anisotropy_constant_MJ_per_m3": 0.041, "anisotropy_energy_meV_per_magnetic_atom": 0.015, "easy_axis": "c", "direction_is_clear_of_the_k_point_error": false, "orbital_moments_μB": {"spins along c": {"Mo": -0.006, "Co": 0.062}, "spins along a": {"Mo": -0.004, "Co": 0.06}}}, "structure": {"cell": {"a": 6.203}, "sites": [["Ti", "4a", 0, 0, 0], ["Ta", "4b", 0.5, 0.5, 0.5], ["Mo", "4c", 0.25, 0.25, 0.25], ["Co", "4d", 0.75, 0.75, 0.75]], "relaxed_in": "r²SCAN", "starting_structure": "a calculated one from the Alexandria database"}, "ground_state": {"method": "r²SCAN", "program": "dft", "energy_above_hull_meV_per_atom": 94, "magnetic_order": "antiferromagnetic"}, "notes_on_the_results": {"notes": ["In the calculated order, spins are opposed in 2/3 of the Co–Co pairs at 4.39 Å and in none at 6.20 Å. The real crystal's pattern can be another.", "Spin–orbit coupling is added to the collinear state by second variation. In r²SCAN the spin moments within atomic spheres are Mo ±0.09, Co ±1.19 μB.", "The easy axis comes out as c. Spins at right angles to it, along a, cost 0.0153 meV per magnetic atom more, so K = 0.041 MJ/m³, to within about 0.061 from the k-points and how they are summed. K is too near its error, so which direction is easier isn't settled. The order has less symmetry than the crystal, and this is for the domain whose spins are reversed by the shortest step along [011] and kept by that along [110].", "In meV per magnetic atom, the energy along a less that along c is made of +0.0225 from spin–orbit coupling in second variation with smearing, −0.0037 from removing the smearing and −0.0035 from the dipolar fields between the atoms (without a sample's shape). Half the change in each element's spin–orbit energy is Ti +0.0144, Ta +0.0382, Mo −0.0081, Co +0.0014. That splits what two elements cause together equally between them, and would add up to the first part if second order were exact. Here the shares add up to +0.0458, which is far from it, so they are at best a rough guide to which element causes the anisotropy.", "Orbital moments are means over a site's atoms, projected on orthogonalised (Löwdin) atomic orbitals, in second variation, and positive where parallel to the atom's spin.", "The dipolar part is summed over the spin density of the run without spin–orbit coupling. It leaves out each atom's field on itself, taking an atom to be all the points that lie nearest to it.", "In its projected form, r²SCAN sees the spin density only along the direction that is being tested, so a tilt of the spins away from that direction has no exchange field.", "By the DFT code's own check, second variation's spin–orbit part may be off even in sign, through terms of higher order in the coupling or too coarse a k-mesh.", "The finest k-mesh has 3,456 points. The directions' energies are summed on it by tetrahedra, which have no smearing but converge more slowly with the k-mesh. The density, the spin and orbital moments and the elements' shares have a Gaussian smearing of 0.1 eV. The PAW data and the cutoff, of 561 eV, are the defaults of the DFT code."]}, "run_times": {"this_property": ["r²SCAN single point (8 atoms, 432 k-points, spin-polarised): 52 s on 4 vCPUs (Intel Xeon).", "NumPy and SciPy, dipolar sum over the spin density: 5 s on 4 vCPUs (Intel Xeon).", "r²SCAN single point with force-theorem magnetic anisotropy, continued from the converged state (8 atoms, 432 k-points, 3,456-point k-mesh for the non-self-consistent bands, spin-polarised): 6.8 min on 4 vCPUs (Intel Xeon).", "Together these used 31 vCPU-minutes."]}}